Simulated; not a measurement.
{"formula": "Y4Pd3Zn", "space_group": "Pmm2", "property": "relaxed structure and formation energy", "method": {"name": "r²SCAN", "program": "dft", "known_error": "On alloys and other crystals with few anions or none in our tests, it missed measured formation enthalpies by 0.05 eV per atom and volumes by 1.5% on average. Its competing phases and elements may have used one too. Put on one zero, their energies agreed within 0.13 meV per atom in nine of ten, but about one magnetic run in fifty ended in another state."}, "notes": ["A learned potential took the relaxation's first steps, and DFT finished it. No distortion of lower symmetry was looked for, except any that an order of spins or orbitals brings, so the crystal may be unstable against one.", "The hull is built from a list of measured and predicted phases of these elements, in the same method. Most of those were relaxed by a learned potential and then loosely by DFT, which in a few left the potential's cell as it was.", "In our tests the cohesive energies of 22 transition metals missed by 0.4 eV per atom on average, and a compound carries its elements' errors in proportion.", "The states at the Fermi level are averaged over about 0.1 eV.", "A label such as Y1 counts that element's sites, in the structure's order.", "Our list of phases has no other structure of this formula, so none was compared."], "values": {"formation_energy_eV_per_atom": -0.785, "energy_above_hull_meV_per_atom": 2, "cohesive_energy_eV_per_atom": 4.57, "band_gap_eV": 0.0, "states_at_fermi_level_per_eV_per_atom": 0.59, "unenhanced_sommerfeld_coefficient_mJ_per_K2_per_mol_of_atoms": 1.4, "density_g_per_cm3": 6.79, "volume_Å3_per_atom": 22.62, "magnetic_order": "none", "dimensions_of_bonding": 3, "is_polar": true, "nearest_neighbours_Å": {"Pd–Zn": 2.78, "Y–Pd": 2.88}, "neighbours": {"Y1": "3 Pd (1 at 2.93 and 2 at 2.98 Å) and 4 Zn at 3.02 Å", "Y2": "5 Pd (1 at 2.88 and 4 at 3.03 Å), 2 Zn at 3.02 Å and 8 Y (4 at 3.75, 2 at 3.76 and 2 at 3.79 Å)", "Y3": "7 Pd (4 at 2.99, 2 at 3.01 and 1 at 3.07 Å) and 8 Y (2 at 3.65, 4 at 3.75 and 2 at 3.76 Å)", "Y4": "6 Pd (4 at 2.98 and 2 at 2.99 Å), 1 Zn at 3.09 Å and 8 Y (2 at 3.65, 2 at 3.76 and 4 at 3.80 Å)", "Pd1 and Pd2": "2 Pd at 2.89 Å and 7 Y at 2.88 to 3.01 Å", "Pd3": "2 Zn at 2.78 Å and 7 Y (2 at 2.98, 4 at 3.03 and 1 at 3.07 Å)", "Zn": "2 Pd at 2.78 Å and 7 Y (6 at 3.02 and 1 at 3.09 Å)"}, "shortest_distances_of_other_pairs_Å": {"Zn–Zn": 3.76}, "lowest_mixture_of_other_formulas": [{"formula": "YPd", "space_group": "Cmcm", "share_of_atoms": 0.75, "formation_energy_eV_per_atom": -0.921, "structure_is_from": "the Materials Project"}, {"formula": "YZn", "space_group": "Pm-3m", "share_of_atoms": 0.25, "formation_energy_eV_per_atom": -0.386}], "energy_above_that_mixture_meV_per_atom": 2}, "structure": {"cell": {"a": 3.76, "b": 4.514, "c": 10.66}, "sites": [["Y", "1a", 0, 0, 0], ["Y", "1b", 0, 0.5, 0.2854], ["Y", "1c", 0.5, 0, 0.5044], ["Y", "1d", 0.5, 0.5, 0.774], ["Pd", "1a", 0, 0, 0.7248], ["Pd", "1b", 0, 0.5, 0.5554], ["Pd", "1c", 0.5, 0, 0.2165], ["Zn", "1d", 0.5, 0.5, 0.0642]], "relaxed_in": "r²SCAN", "before_relaxation": {"source": "a calculated one from the Alexandria database", "space_group": "Pmm2", "cell": {"a": 3.763, "b": 4.546, "c": 10.722}, "sites": [["Y", "1a", 0, 0, 0], ["Y", "1b", 0, 0.5, 0.2866], ["Y", "1c", 0.5, 0, 0.5039], ["Y", "1d", 0.5, 0.5, 0.7752], ["Pd", "1a", 0, 0, 0.7258], ["Pd", "1b", 0, 0.5, 0.5558], ["Pd", "1c", 0.5, 0, 0.2173], ["Zn", "1d", 0.5, 0.5, 0.064]]}}, "notes_on_the_results": {"notes": ["The formation energy is relative to hcp Y (ferromagnetic in r²SCAN, unlike the real metal; the moments lower it by about 40 meV per atom), fcc Pd (ferromagnetic in r²SCAN, unlike the real metal; the moments lower it by about 10 meV per atom) and hcp Zn.", "The relaxed crystal is itself among the listed phases, one from Alexandria.", "No lower state came from starting with parallel or opposed spins."]}, "run_times": {"relaxation_and_ground_state": ["The learned potential PET-MAD, first guess at the structure, which DFT may not use (8 atoms): 12 s on 4 vCPUs (AMD EPYC).", "r²SCAN single point, 9 runs (8 atoms): from 18 s (192 k-points, light settings) to 45 s (192 k-points, spin-polarised, light settings) on 4 vCPUs (AMD EPYC), summing to 5.0 min.", "r²SCAN single point, 2 runs (16 atoms, 96 k-points, spin-polarised, light settings): 36 to 37 s each on 16 vCPUs (AMD EPYC).", "r²SCAN relaxation (8 atoms, 210 k-points, 5 steps): 19 s on 16 vCPUs (AMD EPYC).", "r²SCAN single point with band energies (8 atoms, 252 k-points, bands at 237 k-points): 13 s on 16 vCPUs (AMD EPYC).", "Together these used 49 vCPU-minutes."]}}